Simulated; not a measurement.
{"formula": "RbNbSe3", "space_group": "Cmc2_1", "property": "optical response and colour of a metal", "method": {"name": "r²SCAN+rVV10", "program": "dft", "known_error": "In our tests on 21 metals, its reflectance near 633 nm missed the measured one by 4 percentage points in the median, but by 19 to 28 in copper, TiN and AuAl₂, and in an earlier test by 38 in VN."}, "notes": ["The spectrum is that of independent particles, without local fields or spin–orbit coupling. The free electrons' damping isn't calculated, but taken as 0.1 eV. The transitions between bands are smeared by 0.1 eV, and their lifetimes, which would smooth peaks and dips, are left out.", "A reflectance is a flat surface's at normal incidence, and the colour is that of its mirror reflection in daylight. They and ε are means over polarisations. The film is free-standing and has that mean ε, and the sunlight is AM1.5G. The sphere is far smaller than the wavelength, and a value for a range is a mean over photon energy."], "caution": "Some of these results are doubtful; see the notes after them.", "values": {"unscreened_plasma_energy_of_free_electrons_eV": null, "polarisation_of_plasmon_and_onset": "none, as they are those of the mean ε", "lowest_plasmon_eV": null, "interband_onset_eV": 0.62, "reflectance_percent": {"450 nm": 31, "550 nm": 33, "633 nm": 37, "650 nm": 36}, "permittivity_at_633_nm": {"ε1": 8.7, "ε2": 10}, "interband_ε2": {"0.5 eV": 0.63, "0.75 eV": 0.85, "1 eV": 5.7, "1.25 eV": 7.5, "1.5 eV": 4.6, "2 eV": 10, "3 eV": 7.5, "5 eV": 6.4}, "colour_CIELAB": {"L*": 65, "a*": 4, "b*": 4, "C*": 6}, "sunlight_absorbed_by_an_opaque_piece_percent": 67, "daylight_through_a_10_nm_film_percent": 46, "width_of_hyperbolic_range_eV": 0.0, "absorption_of_a_small_sphere_in_water_um2_per_um3": {"400 to 700 nm": 14, "700 to 1350 nm": 2.8}, "mean_interband_ε2_from_800_to_2500_nm": 4.3}, "structure": {"cell": {"a": 7.359, "b": 12.558, "c": 6.131}, "sites": [["Rb", "4a", 0, 0.1572, 0], ["Nb", "4a", 0, 0.4694, 0.2246], ["Se", "4a", 0, 0.3398, 0.5291], ["Se", "8b", 0.2453, 0.4109, -0.0094]], "relaxed_in": "r²SCAN+rVV10", "starting_structure": "a calculated one from the Open Quantum Materials Database"}, "ground_state": {"method": "r²SCAN+rVV10", "program": "dft", "energy_above_hull_meV_per_atom": 5, "magnetic_order": "none"}, "notes_on_the_results": {"notes": ["In this method it is a semimetal, whose few free carriers depend on how the Fermi level is smeared. Their plasma energy comes out about 0.5 eV (0.4 along a, 0.4 along b and 0.6 along c), which is too rough to count as a value, and the plasmon gets none either.", "Up to 8 eV, the mean ε₂ of the transitions between bands has local peaks of 10 at 1.2 eV, 10 at 2.0 eV and 7.0 at 4.6 eV. It first reaches 1 at 0.62 eV.", "At 633 nm, by axis, ε is 9.8 + 7.0i along a, 9.5 + 4.6i along b and 6.9 + 19i along c. Depending on the polarisation, it reflects 33% along a, 29% along b and 48% along c, a contrast of 19 points.", "Between 0.5 and 5 eV, a small sphere of it in water absorbs with its most prominent peak at 3.28 eV, where its cross-section for each volume is 27 μm² per μm³ and ε is −0.87 + 6.3i for the polarisation that absorbs most. By 5 eV that cross-section has risen further, to 52. The sphere's plasmon needs ε₁ near −3.5 and a small ε₂.", "From 5.43 eV to 5.86 eV, ε₁ is negative for one polarisation and positive for another, and that is the widest of several such stretches. But to count as hyperbolic it has to be larger in size than ε₂ in both, and no such range is 0.05 eV wide. Within that stretch it comes nearest at 5.64 eV, where ε is 2.6 + 6.6i along a, 2.3 + 3.7i along b and −0.57 + 4.4i along c.", "The remaining notes are on the crystal's structure and ground state.", "The crystal's relaxation moved far from the starting structure.", "The ground state's bands, in r²SCAN+rVV10, touch or overlap only slightly, and that functional can close a real gap."]}, "run_times": {"this_property": ["r²SCAN+rVV10 single point with independent-particle optics (10 atoms, 216 k-points, 158 bands, k·p interpolation between the k-points): 4.5 min on 4 vCPUs (Intel Xeon)."]}}